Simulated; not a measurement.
{"series": "Pt(MeCp)(CH3)3* → Pt(MeCp)(CH3)2* + CH3* (MeCp is methylcyclopentadienyl, C6H7) on PtSi(011)", "what_changes": "the layer that covers the face", "about": "These values are gathered from the members' own records, and the series may have further members that aren't given here. A pair of members is compared in the methods that have both. The methods disagree on it if two put it in opposite orders, each by more than any stated margin, and it's otherwise too close to tell if one is within that margin. Signs are counted likewise. A percentage is null where the mean size is within the margin. Agreement between methods doesn't show that they're right.", "quantities": [{"quantity": "the top above the free molecule, in eV", "methods_and_checks": ["Plane-wave PAW DFT. rev-vdW-DF2 made the structures and vibrations, from starts that learned potentials proposed, and r²SCAN+rVV10, optB88-vdW and RPBE are single points on those structures. optB88-vdW is close kin to rev-vdW-DF2, so their agreement shows little. RPBE has no dispersion, so it binds large fragments too weakly, to the slab and to each other. A star marks what is adsorbed. Energies are electronic, with no zero-point energy unless they say so. PET-MAD ran with D3 dispersion. A covered cell keeps its whole layer, and no barrier to getting through that is counted. Against 15 barriers of small molecules on Ru, Rh, Ir and NiAl, derived from measurements (three are those of functionals that match molecular beams, one of them RPBE), the mean absolute error was 0.41 eV (46% of the mean size) in rev-vdW-DF2, 0.50 (55%) in r²SCAN+rVV10, 0.35 (39%) in optB88-vdW and 0.16 (18%) in RPBE. On average rev-vdW-DF2 put the 7 from the gas 0.56 eV (77%) too low, the 5 splittings on the surface 0.29 eV (31%) too low and the 3 recombinations 0.28 eV (22%) too high. In rev-vdW-DF2, 29 differences between them of over 0.2 eV (0.87 on average) were 58% off, and 86% had the right sign. So rev-vdW-DF2 missed our pass mark (0.2 eV and 25%, with differences under 50% off and 85% right in sign). RPBE met it. Trends between faces are barely tested. No measured case had a halogen, a precursor or a large ligand, or was on Mo or a silicide. That check is of clean faces. Among spectators only two values were checked, water's binding among O on Ru and CO's barrier to burning among O on Rh (with 0.44 of a layer, against the measured 0.5), and the mean absolute error was 0.18 eV (20% of the mean size) in rev-vdW-DF2, 0.33 (37%) in r²SCAN+rVV10, 0.18 (21%) in optB88-vdW and 0.27 (30%) in RPBE. These are too few for a pass."], "members": [{"member": "none", "r²SCAN+rVV10": -0.61, "optB88-vdW": -0.57, "RPBE": 0.77}, {"member": "N(CH3)2*, 6 in the cell, or 3.8 a nm²", "rev-vdW-DF2": 0.12, "r²SCAN+rVV10": -0.11, "optB88-vdW": -0.12, "RPBE": 1.99}]}]}